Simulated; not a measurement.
{"material": "amorphous SiO₂/largely crystalline HfO₂ with an oxide layer of 75% Ti and 25% W", "family": "dipole layers between amorphous silica and largely crystalline hafnia", "design": {"dopant": "W", "codopant": "Ti", "share": 75}, "added_cations_1e14_per_cm2": {"Ti": 5.44, "W": 1.81}, "method": "Learned potentials made this structure. NEP89 quenched the two films, and PET-MAD relaxed them, and then, with every mass set to 25 u, melted the middle of the stack at 5000 K, held it at 3200 K for 4.5 ps, cooled it to 1400 K in 9 ps and then to 100 K, and relaxed it. r²SCAN at 500 eV (PAW, Γ point, dipole correction) then relaxed it for up to 12 steps, towards 0.12 eV/Å. Atoms tagged 0 stayed where the potentials put them, and those tagged 2 moved as one body. The undoped stacks' and crystalline oxides' values were calculated beforehand in the DFT code, with the same PAW files. A threshold shift is the vacuum step of a blank, which is the same stack with a layer of HfO₂, less this stack's.", "check_against_measurements": "This method missed its check: for six elements, differences between mean shifts were 0.32 V off, where 0.25 was allowed and predicting no change gives 0.44. That supports a large change's direction, and not its size. The other quantities are unchecked. Measured with Ti alone, in other stacks: about +0.25 V for 1 nm of its oxide (Maeng et al., Applied Physics Letters 96, 082905, 2010). No measured shift was compared for W.", "limits": "There is no silicon channel, gate metal or fixed charge, and the layer was put at the interface by hand. The potentials have no explicit long-range electrostatics. PET-MAD's energies favour large dipoles more than r²SCAN's do, so it probably exaggerates differences between layers. The slab's free faces can set its gap. The melt's height is fixed by an assumed volume for each oxide, which the added thickness mostly repeats.", "note": "This is one small glass. Its step scatters from glass to glass by 0.6 to 1.2 V, depending on the layer, so only the mean of many is a prediction. A state's shares are as the DFT code divides it among the atoms, and another division would give other shares.", "zero_of_the_shifts": "The blank only adds HfO₂ to HfO₂, which should shift nothing, yet its vacuum step lies 0.26 ± 0.05 V from that of the stack with no layer, for an unknown cause. So the zero of these shifts is unsure by about that much, and those from the blank were mostly more negative than the measured ones. This layer's mean shift is negative from the blank and positive from the stack with no layer, so the calculation doesn't show which way it moves a threshold.", "threshold_shift_of_all_cells_V": {"mean": -0.244, "standard_error": 0.078, "cells": 125, "mean_from_the_stack_with_no_layer": 0.011}, "r2SCAN": {"vacuum_step_hafnia_less_silica_eV": 0.195, "slab_gap_eV": 2.326, "highest_filled_state_shares": {"O": 0.96, "Si": 0.0, "Hf": 0.04, "W": 0.0, "Ti": 0.0}, "lowest_empty_state_shares": {"O": 0.27, "Si": 0.0, "Hf": 0.02, "W": 0.21, "Ti": 0.5}, "threshold_shift_V": -1.688, "largest_force_left_eV_per_angstrom": 0.105, "dopants": {"Ti": {"effective_coordination_number": 4.28, "oxygen_bond_angstrom": 1.868, "share_of_its_oxygens_on_Si": 0.32, "share_of_its_oxygens_on_Hf": 0.5}, "W": {"effective_coordination_number": 4.4, "oxygen_bond_angstrom": 1.824, "share_of_its_oxygens_on_Si": 0.4, "share_of_its_oxygens_on_Hf": 0.4}}, "Si_O_Si_bridges": 39, "oxygens_on_one_Si": 17, "O_O_bonds": 0}, "HSE06_on_that_structure": {"vacuum_step_hafnia_less_silica_eV": 0.165, "slab_gap_eV": 3.445}, "structure_from_the_learned_potentials": {"cell_angstrom": [10.5, 10.5, 29.0], "elements": "O Si Si O O Si Si O O Si O O Si O O O O O Si O O O O O O O O O Si O O Si O O O Si Si O O O Si O O O Si O O Si O O Si Si Si O Si O O O O Si O O Si Si Si O Si Si O O O O Hf Hf O Hf Hf O O O Hf Hf O O O O O O O O O O Hf O O O Hf Hf Hf O O O O O O Hf O Hf O O O O O O O O O Hf Hf Hf O O O Hf O O O Hf O O Hf Hf Hf O O Hf O O Hf O O Hf O Hf O O W O O O O O O Ti Ti O O Ti O O O O Ti W O Ti O O Ti O", "tags": "10001011111010010011000010101010111011110000100001011100011010100010011012111211221212221212222112122111222112121122222121111112121121222211112211111111111111111111111111", "positions_angstrom": [[9.979, 10.111, 10.04], [2.773, 7.508, 5.905], [5.548, 6.995, 6.709], [3.584, 1.217, 7.65], [2.566, 0.687, 10.302], [3.217, 6.475, 8.415], [10.186, 6.642, 9.863], [9.565, 1.311, 14.071], [4.991, 0.304, 9.643], [5.833, 9.674, 10.43], [8.429, 2.126, 9.362], [2.497, 7.604, 7.504], [2.618, 0.38, 11.95], [8.548, 8.969, 5.747], [0.393, 4.509, 6.483], [1.369, 1.264, 15.191], [6.854, 7.806, 7.221], [10.115, 5.268, 8.846], [3.734, 1.291, 9.295], [5.486, 8.098, 10.128], [9.142, 8.653, 8.317], [6.147, 5.694, 5.947], [2.276, 0.732, 5.517], [8.913, 0.657, 7.284], [3.697, 1.489, 12.489], [10.33, 0.14, 5.139], [1.165, 0.483, 12.672], [8.212, 4.478, 7.191], [0.41, 0.456, 14.108], [4.796, 1.503, 5.367], [8.633, 4.208, 11.0], [2.027, 4.667, 6.437], [3.138, 6.808, 9.985], [8.807, 7.458, 10.296], [3.948, 2.891, 9.571], [0.05, 9.358, 8.737], [5.215, 3.918, 9.435], [5.92, 9.79, 12.014], [8.47, 9.201, 12.053], [9.144, 9.181, 17.063], [6.69, 4.342, 6.648], [7.545, 0.778, 5.023], [4.416, 7.71, 5.752], [2.776, 3.269, 6.027], [8.697, 9.123, 10.499], [5.593, 3.934, 7.79], [2.401, 5.958, 5.469], [9.656, 5.201, 7.299], [9.346, 6.672, 6.688], [7.771, 1.837, 11.967], [8.824, 0.057, 5.752], [2.279, 5.134, 14.111], [9.334, 8.743, 15.515], [0.653, 7.884, 9.341], [1.202, 10.078, 5.845], [2.55, 5.073, 7.925], [4.798, 6.534, 8.069], [0.162, 5.923, 11.231], [5.142, 5.316, 10.287], [6.364, 1.635, 5.78], [6.336, 3.101, 10.217], [6.475, 1.238, 7.363], [7.819, 2.843, 10.739], [3.366, 1.736, 6.134], [7.773, 1.135, 8.346], [0.888, 9.844, 7.435], [4.594, 6.824, 10.754], [8.456, 7.984, 7.013], [6.737, 3.186, 5.535], [3.197, 4.2, 13.152], [7.388, 10.02, 9.679], [1.851, 8.677, 5.251], [10.056, 0.227, 18.067], [4.592, 2.156, 23.551], [4.451, 7.094, 12.331], [7.468, 2.207, 17.622], [1.274, 9.036, 19.754], [2.841, 1.008, 23.975], [2.368, 1.778, 17.434], [7.462, 7.119, 19.344], [2.839, 10.073, 22.447], [6.344, 10.072, 22.446], [1.802, 7.224, 19.688], [4.592, 3.409, 21.969], [6.013, 3.396, 13.582], [6.344, 8.699, 23.916], [9.842, 8.698, 23.927], [8.103, 8.661, 21.964], [9.693, 9.309, 19.774], [2.839, 6.26, 23.976], [2.958, 9.993, 20.297], [4.592, 0.684, 22.16], [9.839, 4.818, 22.452], [8.091, 5.937, 22.156], [6.343, 1.007, 23.974], [4.054, 1.833, 15.19], [8.118, 5.327, 19.617], [4.591, 7.406, 23.548], [0.942, 5.62, 19.094], [1.083, 8.66, 21.964], [8.094, 3.411, 21.967], [0.341, 1.147, 19.689], [7.116, 1.963, 15.729], [6.164, 9.967, 20.181], [1.091, 0.688, 22.158], [2.838, 4.82, 22.454], [4.59, 5.934, 22.161], [1.519, 2.599, 20.058], [6.276, 4.685, 20.319], [6.343, 3.448, 23.922], [9.709, 1.909, 17.026], [8.094, 0.687, 22.156], [6.44, 8.924, 17.432], [9.959, 4.904, 20.379], [1.09, 3.409, 21.972], [2.837, 8.7, 23.916], [6.341, 6.259, 23.974], [8.094, 2.154, 23.549], [6.341, 4.821, 22.451], [4.621, 3.697, 19.784], [4.592, 8.659, 21.964], [9.689, 6.114, 18.164], [0.979, 3.649, 18.44], [7.674, 9.044, 19.126], [8.052, 0.581, 18.575], [5.665, 2.155, 18.806], [1.27, 9.699, 17.909], [8.093, 7.406, 23.547], [2.727, 4.541, 20.24], [9.837, 3.446, 23.925], [6.971, 8.48, 13.201], [0.883, 2.899, 16.533], [1.088, 7.407, 23.548], [7.951, 4.049, 18.122], [9.838, 6.255, 23.976], [9.842, 10.068, 22.449], [9.841, 1.003, 23.977], [1.089, 5.935, 22.16], [4.564, 0.4, 19.406], [10.184, 4.378, 15.943], [3.272, 9.45, 15.252], [7.907, 2.28, 13.921], [2.841, 3.449, 23.927], [1.09, 2.154, 23.554], [3.416, 2.015, 20.009], [2.042, 5.964, 17.365], [3.648, 5.595, 16.637], [2.744, 6.669, 14.45], [4.35, 4.577, 17.904], [7.972, 9.119, 14.727], [9.612, 7.144, 15.45], [2.416, 4.306, 15.557], [8.695, 4.105, 13.604], [6.489, 5.174, 14.307], [3.636, 8.234, 13.733], [7.008, 6.484, 13.211], [0.379, 3.091, 11.946], [3.023, 0.67, 16.157], [3.087, 9.38, 12.4], [4.321, 7.244, 16.982], [5.355, 8.404, 14.571], [4.266, 10.343, 17.48], [9.148, 5.686, 16.43], [10.039, 4.502, 12.318], [7.439, 5.352, 15.774], [5.012, 8.862, 16.436], [4.843, 5.266, 15.205], [0.747, 5.147, 13.615], [4.24, 2.763, 13.643], [0.088, 9.5, 14.752]]}, "structure_after_r2SCAN": {"cell_angstrom": [10.5, 10.5, 29.0], "elements": "O Si Si O O Si Si O O Si O O Si O O O O O Si O O O O O O O O O Si O O Si O O O Si Si O O O Si O O O Si O O Si O O Si Si Si O Si O O O O Si O O Si Si Si O Si Si O O O O Hf Hf O Hf Hf O O O Hf Hf O O O O O O O O O O Hf O O O Hf Hf Hf O O O O O O Hf O Hf O O O O O O O O O Hf Hf Hf O O O Hf O O O Hf O O Hf Hf Hf O O Hf O O Hf O O Hf O Hf O O W O O O O O O Ti Ti O O Ti O O O O Ti W O Ti O O Ti O", "tags": "10001011111010010011000010101010111011110000100001011100011010100010011012111211221212221212222112122111222112121122222121111112121121222211112211111111111111111111111111", "positions_angstrom": [[10.024, 10.182, 9.992], [2.773, 7.508, 5.905], [5.548, 6.995, 6.709], [3.584, 1.217, 7.65], [2.604, 0.761, 10.256], [3.217, 6.475, 8.415], [10.174, 6.673, 9.854], [9.723, 1.456, 13.976], [5.051, 0.413, 9.64], [5.877, 9.74, 10.368], [8.436, 2.2, 9.282], [2.497, 7.604, 7.504], [2.742, 0.481, 11.891], [8.548, 8.969, 5.747], [0.393, 4.509, 6.483], [1.508, 1.431, 15.119], [6.854, 7.806, 7.221], [10.115, 5.268, 8.846], [3.772, 1.366, 9.277], [5.487, 8.203, 9.986], [9.142, 8.653, 8.317], [6.147, 5.694, 5.947], [2.276, 0.732, 5.517], [8.913, 0.657, 7.284], [3.844, 1.569, 12.404], [10.33, 0.14, 5.139], [1.308, 0.589, 12.623], [8.212, 4.478, 7.191], [0.562, 0.608, 14.052], [4.796, 1.503, 5.367], [8.711, 4.256, 10.955], [2.027, 4.667, 6.437], [3.182, 6.828, 9.984], [8.826, 7.541, 10.331], [3.978, 2.959, 9.556], [0.05, 9.358, 8.737], [5.257, 3.972, 9.442], [6.062, 9.809, 11.94], [8.631, 9.376, 12.049], [9.458, 9.509, 17.03], [6.69, 4.342, 6.648], [7.545, 0.778, 5.023], [4.416, 7.71, 5.752], [2.776, 3.269, 6.027], [8.752, 9.222, 10.498], [5.593, 3.934, 7.79], [2.401, 5.958, 5.469], [9.656, 5.201, 7.299], [9.346, 6.672, 6.688], [7.863, 1.862, 11.884], [8.824, 0.057, 5.752], [2.524, 5.265, 13.904], [9.444, 9.003, 15.484], [0.658, 7.894, 9.326], [1.202, 10.078, 5.845], [2.55, 5.073, 7.925], [4.798, 6.534, 8.069], [0.209, 5.981, 11.201], [5.224, 5.393, 10.25], [6.364, 1.635, 5.78], [6.376, 3.173, 10.236], [6.475, 1.238, 7.363], [7.882, 2.902, 10.683], [3.366, 1.736, 6.134], [7.773, 1.135, 8.346], [0.888, 9.844, 7.435], [4.674, 6.91, 10.696], [8.456, 7.984, 7.013], [6.737, 3.186, 5.535], [3.435, 4.327, 12.952], [7.441, 10.115, 9.619], [1.851, 8.677, 5.251], [10.522, 0.662, 17.86], [5.118, 2.427, 23.249], [4.658, 7.213, 12.263], [7.945, 2.573, 17.473], [1.789, 9.333, 19.47], [3.367, 1.279, 23.673], [2.456, 1.985, 17.377], [7.921, 7.48, 19.102], [3.365, 10.345, 22.146], [6.87, 10.343, 22.144], [2.346, 7.552, 19.34], [5.118, 3.68, 21.667], [6.146, 3.438, 13.548], [6.87, 8.97, 23.614], [10.368, 8.969, 23.625], [8.629, 8.932, 21.662], [10.251, 9.672, 19.575], [3.366, 6.531, 23.674], [3.449, 10.301, 19.999], [5.118, 0.956, 21.858], [10.365, 5.089, 22.15], [8.617, 6.208, 21.854], [6.869, 1.278, 23.672], [4.102, 1.904, 15.121], [8.6, 5.716, 19.45], [5.117, 7.678, 23.246], [1.364, 5.98, 18.805], [1.61, 8.932, 21.662], [8.62, 3.682, 21.665], [0.673, 1.58, 19.485], [7.345, 2.102, 15.707], [6.693, 10.298, 19.953], [1.617, 0.959, 21.857], [3.364, 5.091, 22.152], [5.116, 6.205, 21.859], [2.011, 2.938, 19.698], [6.768, 5.003, 20.027], [6.869, 3.72, 23.62], [10.014, 2.319, 16.835], [8.62, 0.959, 21.854], [6.787, 9.27, 17.306], [10.465, 5.186, 20.098], [1.616, 3.68, 21.67], [3.363, 8.971, 23.614], [6.867, 6.53, 23.673], [8.62, 2.426, 23.248], [6.867, 5.092, 22.149], [5.102, 4.014, 19.529], [5.119, 8.93, 21.662], [10.11, 6.516, 17.985], [1.427, 4.058, 18.133], [8.224, 9.387, 18.935], [8.539, 0.957, 18.426], [6.169, 2.467, 18.627], [1.744, 10.044, 17.571], [8.619, 7.678, 23.245], [3.214, 4.842, 19.949], [10.363, 3.718, 23.624], [7.168, 8.617, 13.196], [1.235, 3.253, 16.286], [1.614, 7.679, 23.246], [8.442, 4.511, 17.861], [10.364, 6.526, 23.674], [10.368, 10.34, 22.148], [10.367, 1.275, 23.675], [1.615, 6.206, 21.858], [5.088, 0.72, 19.215], [10.496, 4.749, 15.792], [3.395, 9.589, 15.126], [8.002, 2.292, 13.841], [3.367, 3.72, 23.625], [1.617, 2.425, 23.252], [3.898, 2.326, 19.72], [2.394, 6.314, 17.024], [4.02, 5.901, 16.412], [2.875, 6.831, 14.231], [4.724, 4.81, 17.609], [8.088, 9.471, 14.709], [9.517, 7.395, 15.411], [2.758, 4.483, 15.361], [8.838, 4.105, 13.53], [6.748, 5.267, 14.121], [3.796, 8.41, 13.649], [7.329, 6.644, 13.126], [0.489, 3.106, 11.76], [3.07, 0.689, 16.195], [3.225, 9.471, 12.263], [4.751, 7.497, 16.848], [5.536, 8.639, 14.469], [4.57, 10.624, 17.331], [9.314, 5.851, 16.393], [10.171, 4.5, 12.24], [7.64, 5.354, 15.6], [5.382, 9.174, 16.33], [5.081, 5.62, 14.896], [0.97, 5.114, 13.46], [4.361, 2.835, 13.603], [0.231, 9.655, 14.69]]}, "run_times": ["melt and quench of 2 cells with the learned potential PET-MAD, 64 runs (170 atoms): 3,708 to 6,446 s each on 4 vCPUs (AMD EPYC).", "r²SCAN relaxation, 128 runs (170 atoms): 111 to 1,023 s each on 16 vCPUs (AMD EPYC, Intel Xeon).", "HSE06 single point, 4 runs (170 atoms): 633 to 946 s each on 16 vCPUs (AMD EPYC, Intel Xeon)."]}